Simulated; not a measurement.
{"formula": "HfNb3O6", "space_group": "R-3", "property": "surface energy and band edges", "of": {"face": "(1 1 -2 0)", "termination": "O, with O (out of NbO2) at 0.30 Å, NbO (out of NbO2) at 1.09 Å and NbO at 1.76 Å beneath it as cut"}, "method": {"name": "r²SCAN on a slab, with HSE06 for the band edges that are marked so", "program": "dft", "known_error": "In our tests on ten faces, ionisation energies were on average 0.4 eV off in HSE06 and 0.8 in r²SCAN, and up to 1.1 and 1.7 too low (MgO), and seven faces' affinities 0.3 and 0.4 eV off on average, and up to 0.9 and 1.2; the surface energy is untested."}, "notes": ["The cut isn't flat, but goes round some atoms.", "The cut breaks 5.8 Hf–O (2.01 Å) and 5.8 Nb–O (2.30 Å) bonds per nm², for the two new faces together.", "The slab is bare and stoichiometric. A learned potential (PET-OMat) chose its cut and starting positions, from which r²SCAN relaxed it, with its middle held. A reconstruction may have been missed.", "The values leave out spin–orbit coupling.", "The remaining notes are on the crystal's structure and ground state.", "The gap in r²SCAN is typically 20 to 30% too narrow, by our tests."], "structure": {"cell": {"a": 8.152, "c": 14.552}, "sites": [["Hf", "6c", 0, 0, 0.2246], ["Nb", "18f", 0.0212, 0.2101, 0.4226], ["O", "18f", 0.0223, 0.2041, 0.6726], ["O", "18f", 0.0818, 0.5043, 0.8306]], "relaxed_in": "r²SCAN", "starting_structure": "a guess, made by putting other elements into another crystal's structure, and relaxing or resizing it with learned potentials", "slab": {"atoms": 100, "thickness_A": 20.4, "surface_cell": {"a": 6.76, "b": 10.59, "gamma": 106.9}}}, "values": {"surface_energy_J_per_m2": 1.36, "ionisation_energy_eV": 5.2, "electron_affinity_eV": 3.92, "ionisation_energy_hse06_eV": 5.6, "electron_affinity_hse06_eV": 3.59, "gap_at_face_eV": 1.27, "tensile_surface_stress_averaged_over_directions_N_per_m": -0.5, "outer_atoms_move_out_from_slab_middle_A": {"O": -0.12}}, "ground_state": {"method": "r²SCAN", "program": "dft", "energy_above_hull_meV_per_atom": 0, "magnetic_order": "none"}, "run_times": {"this_property": ["The learned potential PET-OMat, first guess at the structure, which DFT may not use (20 atoms): 12 s on 4 vCPUs (AMD EPYC).", "The learned potential PET-OMat, screening and relaxations of candidate slabs, 4 runs: from 77 s (at most 128 atoms, 1 face) to 7.9 min (at most 128 atoms, 14 faces) on 16 vCPUs (AMD EPYC), summing to 16 min.", "r²SCAN relaxation in a fixed cell, 9 runs (cell with vacuum): from 21 s (40 atoms, 9 k-points, 6 steps) to 9.3 min (160 atoms, 12 k-points, 10 steps) on 16 vCPUs (AMD EPYC), summing to 21 min.", "r²SCAN single point, 11 runs: from 14 s (40 atoms, 9 k-points, cell with vacuum) to 5.3 min (160 atoms, 24 k-points, cell with vacuum) on 16 vCPUs (AMD EPYC), summing to 15 min.", "r²SCAN single point, 4 runs: from 17 s (20 atoms, 36 k-points) to 44 s (20 atoms, 72 k-points) on 4 vCPUs (AMD EPYC), summing to 2.0 min.", "r²SCAN single point with band energies, 4 runs (cell with vacuum): from 40 s (60 atoms, 9 k-points, bands at 20 k-points) to 7.1 min (160 atoms, 24 k-points, bands at 11 k-points) on 16 vCPUs (AMD EPYC), summing to 14 min.", "r²SCAN single point with band energies, 2 runs (20 atoms, bands at 1 k-point): 9 s (3×3×3 k-mesh) and 12 s (4×4×4 k-mesh) on 4 vCPUs (AMD EPYC).", "HSE06 single point with band energies (20 atoms, 4×4×4 k-mesh, bands at 1 k-point): 58 s on 16 vCPUs (AMD EPYC).", "HSE06 single point (40 atoms, 4 k-points, cell with vacuum): 7.9 min on 16 vCPUs (AMD EPYC).", "r²SCAN single point (100 atoms, 6 k-points, cell with vacuum): 45 s on 16 vCPUs (AMD EPYC).", "HSE06 single point, 3 runs (cell with vacuum): from 91 s (60 atoms, 4 k-points) to 12 min (100 atoms, 6 k-points) on 16 vCPUs (AMD EPYC), summing to 15 min.", "Together these used 24 vCPU-hours.", "These runs were for 4 cuts of its faces together."]}}